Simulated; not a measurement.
{"material": "amorphous Ga₀.₆Al₀.₄O₁.₅ on monolayer MoS₂", "family": "amorphous insulators on monolayer channels", "design": {"channel": "MoS2", "host": "Ga", "guest": "Al", "share": 0.4, "nitrogen": 0}, "what": "one cell of amorphous Ga₀.₆Al₀.₄O₁.₅", "formula": "Al20Ga30O75", "method": "Quenched from the melt with the learned potential PET-MAD, which also gave the vibrations, and relaxed with its cell in r²SCAN (our DFT code). The gap with vibrations is from one snapshot, so its difference from the gap at rest is noisy. A gap is at Γ. It passes over one filled level for every 20 anions, and up to as many empty ones that are spread over fewer than ten atoms. The optical permittivity is from r²SCAN in VASP.", "check_against_measurements": {"summary": "This method failed its check, against 20 barriers for holes by photoemission on MoS₂ and WS₂ of one or more layers. A change of insulator was 1.31 eV off (root mean square), where 0.5 was allowed and predicting no change gives 1.28. The values were 1.0 eV off, and the worst, one each of TiO₂ and ZnO, 2.5 eV. Three changes of channel on silica were 0.95 eV off, against 0.57. Six conduction edges by internal photoemission were from 0.4 eV too low to 1.4 eV too high. These figures are from before hydrogen was tethered to the anions in the melt. The channel's gap, which the barrier for electrons subtracts, is unchecked, as are the density, the permittivity and the bonds.", "properties": {}}, "caveats": ["By our own rule, a cell is partly crystallised if its cations' strongest Bragg peak is over half a perfect crystal's. Glassy ones have 0.15 to 0.4 of it, and some lie between.", "The hybrid's gaps of these glasses can miss those of real films by about 2 eV either way. Silica's is 9.9 eV against a measured 8.9 (Afanas'ev and Stesmans, 2000)."], "quench_ps": 14.4, "partly_crystallised": false, "density_g_cm3": 4.044, "optical_permittivity_zz": 2.996, "gap_ev": {"r2scan": 3.037, "hse06": 4.165, "dielectric_dependent_pbe0": 5.736, "dielectric_dependent_pbe0_with_vibrations": 5.477}, "cations": {"Al": {"anions_around": 4.65, "median_bond_angstrom": 1.819}, "Ga": {"anions_around": 4.333, "median_bond_angstrom": 1.88}}, "largest_force_left_ev_angstrom": 0.038, "structure_from_learned_potential": {"lattice_angstrom": [[11.63, 0.0, 0.0], [0.0, 11.63, 0.0], [0.0, 0.0, 11.63]], "sites_fractional": [["O", 0.9514, 0.4438, 0.6715], ["O", 0.9992, 0.1209, 0.0698], ["O", 0.6622, 0.9084, 0.287], ["O", 0.5775, 0.0012, 0.5879], ["Ga", 0.3885, 0.6719, 0.4137], ["Ga", 0.0278, 0.1977, 0.5446], ["Al", 0.1544, 0.6213, 0.0409], ["Ga", 0.7007, 0.4094, 0.9463], ["O", 0.4255, 0.436, 0.204], ["O", 0.3357, 0.9271, 0.9158], ["Ga", 0.711, 0.6738, 0.0836], ["Ga", 0.8741, 0.2186, 0.0109], ["Ga", 0.4657, 0.7548, 0.157], ["O", 0.0728, 0.8925, 0.7848], ["O", 0.0935, 0.4467, 0.2448], ["O", 0.7182, 0.2553, 0.011], ["O", 0.571, 0.6406, 0.6289], ["Al", 0.6254, 0.3778, 0.6656], ["Ga", 0.9745, 0.8184, 0.9042], ["Al", 0.0988, 0.4399, 0.6208], ["O", 0.8632, 0.929, 0.8644], ["Ga", 0.3492, 0.1713, 0.1256], ["Al", 0.4213, 0.4198, 0.3534], ["Al", 0.7505, 0.908, 0.1605], ["O", 0.033, 0.1198, 0.4126], ["Al", 0.1175, 0.4462, 0.396], ["Ga", 0.1238, 0.6464, 0.7635], ["Al", 0.9315, 0.7338, 0.1793], ["O", 0.5769, 0.6264, 0.1584], ["O", 0.8644, 0.4189, 0.8897], ["O", 0.4796, 0.4187, 0.6316], ["O", 0.0142, 0.0655, 0.6517], ["O", 0.744, 0.5625, 0.979], ["Al", 0.6204, 0.0256, 0.7332], ["O", 0.1207, 0.9214, 0.2468], ["Ga", 0.4644, 0.3907, 0.8634], ["O", 0.6377, 0.866, 0.7559], ["O", 0.2248, 0.1083, 0.8482], ["Al", 0.6223, 0.1308, 0.0092], ["Ga", 0.1104, 0.9324, 0.6334], ["O", 0.3442, 0.6424, 0.5606], ["O", 0.769, 0.7471, 0.2171], ["O", 0.3823, 0.7229, 0.7543], ["Ga", 0.5484, 0.0192, 0.2274], ["Ga", 0.0365, 0.9766, 0.1234], ["Ga", 0.9011, 0.0568, 0.7666], ["Ga", 0.6258, 0.5613, 0.5011], ["O", 0.4322, 0.8489, 0.5688], ["Ga", 0.9744, 0.3369, 0.8052], ["O", 0.1548, 0.7433, 0.6366], ["O", 0.9763, 0.6735, 0.8203], ["O", 0.763, 0.0743, 0.6921], ["O", 0.4788, 0.9141, 0.1271], ["O", 0.8982, 0.7227, 0.019], ["O", 0.089, 0.8973, 0.9956], ["O", 0.103, 0.5558, 0.5022], ["O", 0.7194, 0.6251, 0.3943], ["O", 0.3028, 0.7893, 0.148], ["Ga", 0.2544, 0.433, 0.1968], ["O", 0.4684, 0.0563, 0.7509], ["Ga", 0.4605, 0.2657, 0.5693], ["Al", 0.3579, 0.6598, 0.8868], ["Ga", 0.8729, 0.5921, 0.3581], ["O", 0.4941, 0.7484, 0.3216], ["O", 0.6171, 0.2402, 0.6068], ["O", 0.9119, 0.4566, 0.4201], ["O", 0.678, 0.0492, 0.1251], ["Al", 0.1841, 0.7837, 0.2393], ["O", 0.4924, 0.535, 0.4174], ["O", 0.2714, 0.4459, 0.3596], ["O", 0.1039, 0.3388, 0.5013], ["O", 0.44, 0.6678, 0.0112], ["O", 0.27, 0.9402, 0.6622], ["O", 0.7393, 0.0775, 0.4275], ["Ga", 0.1835, 0.9568, 0.8764], ["O", 0.0879, 0.7071, 0.1516], ["O", 0.1038, 0.3162, 0.922], ["O", 0.2739, 0.5405, 0.0857], ["Ga", 0.3281, 0.9278, 0.0744], ["Al", 0.4139, 0.0004, 0.615], ["O", 0.7195, 0.453, 0.5762], ["O", 0.9767, 0.7135, 0.3577], ["Al", 0.4693, 0.5314, 0.0913], ["O", 0.1757, 0.5049, 0.7309], ["O", 0.2469, 0.0597, 0.088], ["O", 0.0979, 0.2866, 0.7018], ["O", 0.4615, 0.1592, 0.2288], ["Ga", 0.7507, 0.1555, 0.555], ["Al", 0.4023, 0.1349, 0.3818], ["Al", 0.981, 0.4655, 0.1477], ["O", 0.6882, 0.8292, 0.0334], ["Ga", 0.1389, 0.0149, 0.3786], ["Al", 0.6574, 0.7593, 0.3401], ["Al", 0.4301, 0.5817, 0.6735], ["Al", 0.6348, 0.9736, 0.4452], ["O", 0.888, 0.571, 0.1982], ["O", 0.9035, 0.8994, 0.1612], ["O", 0.6212, 0.3733, 0.8121], ["Ga", 0.709, 0.8946, 0.8945], ["Al", 0.3095, 0.785, 0.6373], ["O", 0.2372, 0.7182, 0.3657], ["O", 0.365, 0.2761, 0.8241], ["Ga", 0.3838, 0.0921, 0.8742], ["O", 0.108, 0.8877, 0.4812], ["O", 0.2366, 0.2857, 0.1308], ["O", 0.4495, 0.2863, 0.4125], ["O", 0.2715, 0.0832, 0.3398], ["O", 0.8732, 0.2563, 0.5646], ["Al", 0.8656, 0.4074, 0.5522], ["Ga", 0.2069, 0.2632, 0.814], ["O", 0.4666, 0.1498, 0.0005], ["O", 0.6618, 0.8237, 0.4826], ["O", 0.3789, 0.134, 0.5467], ["Ga", 0.1045, 0.7159, 0.4704], ["O", 0.4078, 0.5289, 0.8181], ["O", 0.5042, 0.0207, 0.3813], ["Ga", 0.905, 0.576, 0.932], ["Ga", 0.0959, 0.2502, 0.0665], ["Ga", 0.5801, 0.8052, 0.6183], ["O", 0.2054, 0.6768, 0.9065], ["O", 0.6519, 0.0458, 0.8883], ["O", 0.9106, 0.1915, 0.8557], ["O", 0.0354, 0.5281, 0.0191], ["O", 0.951, 0.3239, 0.1056], ["O", 0.536, 0.4286, 0.0008]]}, "structure_after_r2scan": {"lattice_angstrom": [[11.208, -0.016, 0.273], [-0.016, 11.51, 0.153], [0.273, 0.153, 12.203]], "sites_fractional": [["O", 0.9581, 0.4464, 0.6714], ["O", 0.9955, 0.1187, 0.0664], ["O", 0.6796, 0.924, 0.2822], ["O", 0.5871, 0.022, 0.5844], ["Ga", 0.3979, 0.665, 0.4179], ["Ga", 0.0189, 0.1896, 0.5334], ["Al", 0.1554, 0.6206, 0.0459], ["Ga", 0.6943, 0.4112, 0.944], ["O", 0.4241, 0.4317, 0.2036], ["O", 0.3464, 0.9181, 0.9215], ["Ga", 0.6733, 0.6758, 0.0744], ["Ga", 0.872, 0.2155, 0.0088], ["Ga", 0.453, 0.7607, 0.1963], ["O", 0.0858, 0.8848, 0.7823], ["O", 0.0838, 0.4422, 0.2533], ["O", 0.7131, 0.2529, 0.998], ["O", 0.5816, 0.6435, 0.6171], ["Al", 0.6118, 0.3953, 0.6672], ["Ga", 0.9786, 0.817, 0.8947], ["Al", 0.1135, 0.4348, 0.6223], ["O", 0.8653, 0.9273, 0.8519], ["Ga", 0.3033, 0.1398, 0.1845], ["Al", 0.4255, 0.4186, 0.3454], ["Al", 0.7474, 0.9075, 0.1446], ["O", 0.0203, 0.1167, 0.4077], ["Al", 0.1062, 0.439, 0.4024], ["Ga", 0.1414, 0.6532, 0.7656], ["Al", 0.9165, 0.7309, 0.1451], ["O", 0.5428, 0.6289, 0.1639], ["O", 0.8649, 0.4232, 0.8881], ["O", 0.4573, 0.4216, 0.6284], ["O", 0.0203, 0.0695, 0.6499], ["O", 0.7401, 0.5565, 0.9971], ["Al", 0.622, 0.0273, 0.7288], ["O", 0.1086, 0.9153, 0.2537], ["Ga", 0.4625, 0.3904, 0.873], ["O", 0.6425, 0.8672, 0.7453], ["O", 0.2267, 0.1018, 0.8571], ["Al", 0.6191, 0.1238, 0.9977], ["Ga", 0.1144, 0.9326, 0.633], ["O", 0.3478, 0.6512, 0.5584], ["O", 0.75, 0.7472, 0.1966], ["O", 0.3479, 0.7118, 0.7492], ["Ga", 0.5532, 0.0267, 0.2277], ["Ga", 0.0524, 0.972, 0.1155], ["Ga", 0.9011, 0.0644, 0.7652], ["Ga", 0.6331, 0.5694, 0.4947], ["O", 0.4485, 0.8572, 0.578], ["Ga", 0.9751, 0.3403, 0.8039], ["O", 0.1519, 0.7468, 0.6323], ["O", 0.9855, 0.665, 0.8202], ["O", 0.7661, 0.0853, 0.6897], ["O", 0.4736, 0.9139, 0.1473], ["O", 0.896, 0.7212, 0.0021], ["O", 0.09, 0.8922, 0.9867], ["O", 0.1204, 0.5446, 0.5081], ["O", 0.7385, 0.6418, 0.3951], ["O", 0.2938, 0.7781, 0.16], ["Ga", 0.2505, 0.4217, 0.2047], ["O", 0.4662, 0.0586, 0.7481], ["Ga", 0.4557, 0.2717, 0.5616], ["Al", 0.365, 0.6577, 0.8815], ["Ga", 0.896, 0.6012, 0.3575], ["O", 0.5083, 0.7574, 0.3389], ["O", 0.6079, 0.255, 0.6132], ["O", 0.9293, 0.4638, 0.4276], ["O", 0.6799, 0.0479, 0.1103], ["Al", 0.1566, 0.7666, 0.2574], ["O", 0.4996, 0.5307, 0.412], ["O", 0.2672, 0.4336, 0.3594], ["O", 0.1059, 0.3287, 0.5106], ["O", 0.4508, 0.6622, 0.9915], ["O", 0.2749, 0.943, 0.6621], ["O", 0.7415, 0.1048, 0.4273], ["Ga", 0.1945, 0.9463, 0.8721], ["O", 0.0792, 0.7082, 0.147], ["O", 0.1055, 0.3193, 0.9283], ["O", 0.2743, 0.5339, 0.0923], ["Ga", 0.3315, 0.9124, 0.0713], ["Al", 0.4202, 0.0083, 0.6172], ["O", 0.7199, 0.458, 0.5725], ["O", 0.0191, 0.7089, 0.3652], ["Al", 0.4467, 0.5338, 0.0851], ["O", 0.2098, 0.5182, 0.7056], ["O", 0.2298, 0.036, 0.0994], ["O", 0.1154, 0.3032, 0.7173], ["O", 0.4544, 0.1589, 0.2288], ["Ga", 0.7389, 0.166, 0.5579], ["Al", 0.4055, 0.1389, 0.3848], ["Al", 0.9736, 0.4626, 0.1558], ["O", 0.6804, 0.8302, 0.0203], ["Ga", 0.1261, 0.0071, 0.3754], ["Al", 0.6726, 0.7763, 0.3411], ["Al", 0.371, 0.5562, 0.6768], ["Al", 0.6426, 0.9905, 0.4437], ["O", 0.8895, 0.5789, 0.2076], ["O", 0.9054, 0.8927, 0.1426], ["O", 0.6218, 0.3889, 0.8078], ["Ga", 0.7049, 0.8898, 0.8827], ["Al", 0.3163, 0.7905, 0.6314], ["O", 0.2503, 0.7134, 0.3664], ["O", 0.3728, 0.2711, 0.8305], ["Ga", 0.3934, 0.0955, 0.8785], ["O", 0.1249, 0.8924, 0.4857], ["O", 0.2207, 0.2738, 0.1456], ["O", 0.4593, 0.2869, 0.4097], ["O", 0.264, 0.0968, 0.3349], ["O", 0.8717, 0.2623, 0.5667], ["Al", 0.8724, 0.4144, 0.5578], ["Ga", 0.2106, 0.2579, 0.8264], ["O", 0.4653, 0.1355, 0.0009], ["O", 0.679, 0.8418, 0.4766], ["O", 0.3741, 0.1355, 0.5406], ["Ga", 0.1264, 0.7059, 0.4833], ["O", 0.4053, 0.5243, 0.8175], ["O", 0.5065, 0.0221, 0.3807], ["Ga", 0.9078, 0.5722, 0.9357], ["Ga", 0.0886, 0.2542, 0.0663], ["Ga", 0.5986, 0.8022, 0.6113], ["O", 0.2059, 0.6664, 0.9123], ["O", 0.6508, 0.0425, 0.8785], ["O", 0.9142, 0.1922, 0.8555], ["O", 0.032, 0.5263, 0.0305], ["O", 0.937, 0.3247, 0.1064], ["O", 0.5272, 0.4273, 0.0021]]}, "run_times": ["r²SCAN and HSE06 on the channel in our DFT code, 2 runs (3 to 12 atoms): 8 to 30 s each on 16 vCPUs (AMD EPYC, Intel Xeon).", "melt, quench and vibrations of the glass with PET-MAD, 6 runs (125 atoms): 1,431 to 3,516 s each on 4 vCPUs (AMD EPYC, Intel Xeon).", "r²SCAN relaxation of the glass in our DFT code, 6 runs (125 atoms): 185 to 654 s each on 16 vCPUs (AMD EPYC, Intel Xeon).", "levels of the glass in our DFT code, once with HSE06 and twice with dielectric-dependent PBE0, 6 runs (125 atoms): 289 to 630 s each on 16 vCPUs (AMD EPYC, Intel Xeon).", "melt and quench of the film with PET-MAD, 16 runs (147 atoms): 2,215 to 3,009 s each on 4 vCPUs (AMD EPYC).", "relaxation of the sheet on the film with PET-MAD and D3, 16 runs (183 atoms): 546 to 911 s each on 4 vCPUs (AMD EPYC).", "r²SCAN+rVV10 relaxation of the stack in our DFT code, 16 runs (183 atoms): 69 to 355 s each on 16 vCPUs (AMD EPYC, Intel Xeon)."]}